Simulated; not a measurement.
{"subject": "Diffusion of one Cu adatom on Rh(111) under 3% of biaxial tension", "series": ["Adatoms on Rh(111) under 3% of biaxial tension, in which the adatom changes", "Cu adatoms on Rh(111), under strain, in which the biaxial strain changes"], "substrate": "The cell has Rh₆₄ and one adatom, in 11.01 × 11.01 Å at 60°, and is 22.1 Å high. It was cut from the fcc crystal (a = 3.780 Å in PBEsol), with close-packed rows along x, and its lowest 32 atoms are held. The clean slab was relaxed in each semilocal method, also from one random shake, which found nothing lower by over 0.02 eV. No other reconstruction was tried, whatever the real face does.", "method": {"PBEsol": "Plane-wave PAW in the DFT code, with a cutoff of 420 eV (the middle of a smooth one), 3 × 3 k-points centred on Γ, Gaussian smearing of 0.15 eV extrapolated to zero, and a dipole correction. Sites and saddles were run without spin, unless a test of each found a lower magnetic state. Each site and saddle is converged to 0.03 eV/Å on DFT's own forces, and each saddle's DFT curvature along its path is negative or nearly zero, unless a doubt says otherwise. Forces had an SCF tolerance of 1e-6 eV an atom, which is looser than the default. Each energy had the default, and the program's search for lower electronic states. In a magnetic slab that search keeps the order of the slab's moments.", "r²SCAN+rVV10": "Converged in the same way at its own lattice constant (+0.2%), with a cutoff of 450 eV. Its points began at PBEsol's, and it had no search of its own for other sites or paths.", "RPBE": "Converged in the same way at its own lattice constant (+1.9%), with a cutoff of 420 eV. Its points began at PBEsol's, and it had no search of its own for other sites or paths.", "search": "The learned potential PET-MAD-S v1.6.0, corrected to this case's 8 PBEsol points, proposed the structures. From 6 unlike places it found 2 sites and traced 1 path between sites, and 4 exchanges with one surface atom, of which DFT followed the lowest if it came within about 0.6 eV of the hops. Every energy here is DFT's, but which sites a saddle joins, and the stability of each point in other directions, rest on that corrected potential. An exchange that DFT didn't follow can still end far below the adatom's lowest site.", "left_out": "The energies have no zero-point or thermal part, and no spin–orbit coupling. The cell is neutral, and the surface has no defects but those named."}, "known_errors": ["No measurement on a strained, capped, alloyed or partly covered metal was compared. Against 87 measured barriers on flat faces, mostly of metals, r²SCAN+rVV10's median error is 26% (0.08 eV), more often too high than too low, which misses our mark of 20%. Between cases that share an adatom or a substrate and differ by over 0.1 eV, it has the right order in 169 of 186 pairs, with a mean error of 47% of the mean difference. The measurements have errors too, and those of different laboratories sometimes differ severalfold. On the 67 that all three have, the median errors are 25% in r²SCAN+rVV10, 26% in PBEsol and 19% in RPBE.", "Against 26 measured adsorption energies of metal atoms, nearly all on metals, r²SCAN+rVV10's median error is 26% (0.53 eV; always guessing the measured median gives 15%), and it binds too strongly in 21. That misses our mark of 10%.", "A harder search from other starts, begun on another potential, was made for 24 random cases of this sort. It changed none of 31 barriers by over 0.03 eV, and 2 more had a value in only one of the searches. Rearranged structures are only met by chance, and it met one over 0.1 eV below the usual search's lowest in 1 of those cases. In one its lowest site was 1.6 eV (20%) higher.", "In 15 random cases on flat metals, two more layers with a finer k-mesh and more vacuum changed barriers by a mean of 0.01 eV (2% of their mean size) and at most 0.03 eV, and adsorption energies by a mean of 0.04 eV (1% or less of their mean size) and at most 0.14 eV. In 1 case the larger cell gave no barrier. In one more the two cells' lowest sites were unlike structures, 2.8 eV apart.", "In 11 random cases on flat metals, a wider cell changed barriers by a mean of 0.01 eV (3% of their mean size) and at most 0.07 eV, and adsorption energies by a mean of 0.04 eV (1% of their mean size) and at most 0.11 eV. In one more the two cells' lowest sites were unlike structures, 1.1 eV apart."], "meanings": "An adsorption energy is from the clean slab and the free atom, and is negative where the atom binds. A barrier for hopping is the highest saddle on the lowest route that was found from the adatom's lowest site to a copy of it, less that site's energy. A structure counts as rearranged, and not as a site, if an atom of the slab has left its place, or if the adatom lies over 2 Å below where it would touch the slab from above (by covalent radii).", "doubts": ["Some of these results are doubtful; see the notes after them."], "energies_eV": {"barrier for hopping, in the easiest direction": {"PBEsol": 0.121, "r²SCAN+rVV10": 0.123, "RPBE": 0.102}, "adsorption energy": {"PBEsol": -3.467, "r²SCAN+rVV10": -3.451, "RPBE": -2.61}}, "agreement_between_methods": ["The barrier for hopping spans 0.021 eV among these 3 methods, or 18% of their mean size.", "The adsorption energy spans 0.857 eV among these 3 methods, or 27% of their mean size.", "They agree on the sign of each energy that more than one of them gives."], "rates_per_second": {"about": "At 25, 100, 250 and 400 °C, for crossing one copy of that saddle from the site that its barrier counts from, by transition-state theory with no tunnelling or recrossing. Every method takes PBEsol's prefactors, which treat the adatom alone, on a held slab, as a quantum harmonic oscillator. The prefactors haven't been checked against measurements, and an error of 0.1 eV in a barrier changes a rate 49-fold at 25 °C and 5.6-fold at 400 °C.", "hopping, in the easiest direction": {"prefactor": "2.0e12, 2.0e12, 2.0e12, 2.0e12 (from vibrations of 2.8, 2.8 and 5.7 THz at the site, and 3.9 and 5.8 THz across the saddle)", "note": "The barrier is under 3 kT from 250 °C in PBEsol, r²SCAN+rVV10 and RPBE. The motion is then no longer by separate hops, and the rate is only a scale.", "PBEsol": "1.8e10, 4.6e10, 1.4e11, 2.5e11", "r²SCAN+rVV10": "1.7e10, 4.3e10, 1.3e11, 2.4e11", "RPBE": "3.8e10, 8.3e10, 2.1e11, 3.4e11", "fastest_over_slowest": "2.3, 1.9, 1.6, 1.4"}}, "routes_in_PBEsol": {"barrier for hopping, in the easiest direction": "Routes of this height span the whole plane. On the corrected potential one of them has 2 moves, of 1.6 and 1.6 Å, and advances by (-1.4, -2.4) Å."}, "sites_and_saddles_in_PBEsol": {"lowest site": {"place": "an fcc hollow (above no atom of the second layer)", "nearest_neighbours_A": "3 Rh at 2.47", "height_over_the_clean_slab's_outermost_atom_A": 1.86, "most_displaced_atom_of_the_slab": "Rh, by 0.06 Å", "adatom's_Bader_charge_e": 0.16, "adatom's_Hirshfeld_moment_muB": 0.0, "change_in_the_work_function_eV": -0.31, "atoms_around_the_adatom_A": "Cu 0.00 0.00 0.00; Rh 0.00 1.64 -1.84; Rh 1.42 -0.82 -1.84; Rh -1.42 -0.82 -1.84; Rh 2.75 1.59 -1.84; Rh 0.00 -3.18 -1.84; Rh -2.75 1.59 -1.84"}, "saddle of the hop": {"energy_over_the_lowest_site_eV": 0.121, "place": "a bridge", "nearest_neighbours_A": "2 Rh at 2.39", "height_over_the_clean_slab's_outermost_atom_A": 1.86, "most_displaced_atom_of_the_slab": "Rh, by 0.11 Å", "adatom's_Bader_charge_e": 0.16, "adatom's_Hirshfeld_moment_muB": 0.0, "change_in_the_work_function_eV": -0.31, "adatom's_rough_share_of_the_motion_along_the_path": 0.99, "atoms_around_the_adatom_A": "Cu 0.00 0.00 0.00; Rh -0.75 1.28 -1.87; Rh 0.73 -1.29 -1.87; Rh 2.03 1.17 -1.82; Rh -2.04 -1.18 -1.83; Rh 0.68 0.39 -3.96; Rh 3.45 -1.20 -1.86; Rh 0.68 3.59 -1.86; Rh -0.70 -3.59 -1.86; Rh -3.46 1.19 -1.86"}, "other site 1": {"energy_over_the_lowest_site_eV": 0.014, "place": "an hcp hollow (above an atom of the second layer)", "nearest_neighbours_A": "3 Rh at 2.46", "height_over_the_clean_slab's_outermost_atom_A": 1.83, "most_displaced_atom_of_the_slab": "Rh, by 0.07 Å", "adatom's_Bader_charge_e": 0.16, "adatom's_Hirshfeld_moment_muB": 0.0, "change_in_the_work_function_eV": -0.29, "atoms_around_the_adatom_A": "Cu 0.00 0.00 0.00; Rh 1.44 0.83 -1.82; Rh -1.44 0.83 -1.82; Rh 0.00 -1.66 -1.82; Rh 2.75 -1.59 -1.83; Rh 0.00 3.18 -1.83; Rh -2.75 -1.59 -1.83; Rh 0.00 0.00 -3.92"}}, "clean_surface": {"work_function_eV": {"PBEsol": 5.21, "r²SCAN+rVV10": 5.06, "RPBE": 4.87}, "top_layer's_d_band_centre_from_the_Fermi_level_eV": {"PBEsol": {"Rh": -1.69}}, "largest_Hirshfeld_moment_of_an_atom_muB": {"PBEsol": 0.0, "r²SCAN+rVV10": 0.75, "RPBE": 0.0}}, "free_atom": {"moment_muB": {"PBEsol": 1.0, "r²SCAN+rVV10": 1.0, "RPBE": 1.0}}, "notes_on_the_results": {"doubts": ["For the lowest site and other site 1, the program warned in RPBE that it couldn't rule out a lower magnetic state.", "The clean slab is magnetic in r²SCAN+rVV10 (up to 0.75 μB on an atom), but not in PBEsol and RPBE. That magnetism may be an error of the functional, which its values then carry."]}, "run_times": ["r²SCAN+rVV10 relaxation of a bulk metal in the DFT code (1 atoms): 9 s on 8 vCPUs (AMD EPYC).", "r²SCAN+rVV10 relaxation of a clean slab (64 atoms): 1,009 s on 16 vCPUs (AMD EPYC).", "PBEsol relaxation of a bulk metal in the DFT code (1 atoms): 8 s on 8 vCPUs (AMD EPYC).", "PBEsol relaxation of a clean slab, 2 runs (64 atoms): 43 to 320 s each on 16 vCPUs (AMD EPYC).", "search for sites and paths on the learned potential PET-MAD-S v1.6.0 (65 atoms): 121 s on 8 vCPUs (AMD EPYC).", "PBEsol single points that steer the search in the DFT code (65 atoms): 372 s on 16 vCPUs (Intel Xeon).", "search for sites and paths on the learned potential PET-MAD-S v1.6.0, corrected to the DFT points so far, 2 runs (65 atoms): 86 to 176 s each on 8 vCPUs (AMD EPYC, Intel Xeon).", "PBEsol points that settle a minimum, and its search for lower states, in the DFT code, 2 runs (65 atoms): 355 to 443 s each on 16 vCPUs (Intel Xeon, Intel Xeon 6975P-C).", "PBEsol points that settle a saddle, and its search for lower states, in the DFT code (65 atoms): 298 s on 16 vCPUs (AMD EPYC).", "PBEsol single point of a clean slab, with the search for lower states, in the DFT code (64 atoms): 459 s on 16 vCPUs (Intel Xeon).", "PBEsol states of a free atom in the DFT code (1 atoms): 11 s on 8 vCPUs (AMD EPYC).", "PBEsol single points for the adatom's vibrations in the DFT code, 2 runs (65 atoms): 187 to 261 s each on 16 vCPUs (Intel Xeon).", "r²SCAN+rVV10 single point of a clean slab, with the search for lower states, in the DFT code (64 atoms): 420 s on 16 vCPUs (Intel Xeon).", "r²SCAN+rVV10 states of a free atom in the DFT code (1 atoms): 31 s on 8 vCPUs (AMD EPYC).", "r²SCAN+rVV10 points that settle a minimum, and its search for lower states, in the DFT code, 2 runs (65 atoms): 723 to 1,156 s each on 16 vCPUs (Intel Xeon).", "r²SCAN+rVV10 points that settle a saddle, and its search for lower states, in the DFT code (65 atoms): 474 s on 16 vCPUs (AMD EPYC).", "RPBE relaxation of a bulk metal in the DFT code (1 atoms): 8 s on 8 vCPUs (AMD EPYC).", "RPBE relaxation of a clean slab, 2 runs (64 atoms): 197 to 664 s each on 16 vCPUs (AMD EPYC, Intel Xeon).", "RPBE single point of a clean slab, with the search for lower states, in the DFT code (64 atoms): 1,403 s on 16 vCPUs (Intel Xeon).", "RPBE states of a free atom in the DFT code (1 atoms): 11 s on 8 vCPUs (AMD EPYC).", "RPBE points that settle a minimum, and its search for lower states, in the DFT code, 2 runs (65 atoms): 790 to 1,004 s each on 16 vCPUs (Intel Xeon).", "RPBE points that settle a saddle, and its search for lower states, in the DFT code (65 atoms): 1,619 s on 16 vCPUs (AMD EPYC 9755)."]}